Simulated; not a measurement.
{"formula": "GaTeBr", "space_group": "Cmc2_1", "property": "orbital make-up of the electronic states", "method": {"name": "r²SCAN+rVV10, with Löwdin's projections of the states", "program": "our DFT code", "known_error": "In our tests on 61 crystals, our DFT code and VASP agreed within 0.05 eV on a centre and 1 point on a share nine times in ten, but another choice of orbitals often changes a share by 10 to 60% of itself, and typically moves a centre by 0.1 eV, or by 0.3 for an early metal's d and 0.7 for a metal's p."}, "notes": ["Our DFT code projects the states on free atoms' orbitals, made orthogonal by Löwdin's method, and our own script averages over energy, so counts and shares are approximate.", "A shell's centre is the mean energy of the middle 80% of its filled states, over all its element's atoms, and its marks are the means around their 10% and 90% points. Its count includes its share of the bonds, so a formally empty shell has one too.", "Energies are from the valence-band top, and states are counted down to −17 eV. A shell may have gaps between its marks, so its centre is a mean and needn't be a level. Weight in a distant band can pull a mark far out, and the centre too.", "The shares of the highest filled and the lowest empty state are means over any states that are degenerate with them. Those within 0.3 eV can differ, since a flatter band nearby can outweigh that state.", "The rest of the states lies in shells that aren't named, such as most elements' outer s, or in no orbital, as between the atoms.", "These states are calculated without spin–orbit coupling, which would split Br 4p and Te 5p.", "The remaining notes are on the crystal's structure and ground state.", "The gap in r²SCAN+rVV10 is typically 20 to 30% too narrow, by our tests.", "With spin–orbit coupling a gap in r²SCAN+rVV10 is usually too narrow, so it needn't be nearer the real one than the gap without."], "structure": {"cell": {"a": 4.091, "b": 15.188, "c": 5.965}, "sites": [["Ga", "4a", 0, 0.1909, 0], ["Te", "4a", 0, 0.3391, 0.2284], ["Br", "4a", 0, 0.0721, 0.2481]], "relaxed_in": "r²SCAN+rVV10", "starting_structure": "a calculated one from the Open Quantum Materials Database"}, "values": {"filled_shells": {"Ga 4s": {"electrons_per_atom": 1.1, "centre_eV": -6.53, "lower_mark_eV": -12.3, "upper_mark_eV": -3.8}, "Ga 4p": {"electrons_per_atom": 1.8, "centre_eV": null, "lower_mark_eV": null, "upper_mark_eV": -1.2}, "Te 5s": {"electrons_per_atom": 1.7, "centre_eV": -10.46, "lower_mark_eV": -11.5, "upper_mark_eV": -5.0}, "Te 5p": {"electrons_per_atom": 4.1, "centre_eV": -2.09, "lower_mark_eV": -5.2, "upper_mark_eV": -0.5}, "Br 4p": {"electrons_per_atom": 5.3, "centre_eV": -1.9, "lower_mark_eV": -4.1, "upper_mark_eV": -0.6}}, "shares_within_0.3_eV_of_the_valence_band_top_percent": {"Te 5p": 57, "Br 4p": 35, "Ga 4p": 5, "Te 5s": 1, "the rest": 2}, "shares_within_0.3_eV_of_the_conduction_band_bottom_percent": {"Te 5p": 36, "Ga 4s": 35, "Ga 4p": 11, "Br 4p": 7, "Te 5s": 3, "the rest": 7}, "shares_of_the_highest_filled_state_percent": {"Te 5p": 67, "Br 4p": 25, "Ga 4p": 6, "the rest": 2}, "shares_of_the_lowest_empty_state_percent": {"Ga 4s": 35, "Te 5p": 32, "Ga 4p": 14, "Br 4p": 8, "Te 5s": 4, "the rest": 7}}, "ground_state": {"method": "r²SCAN+rVV10", "program": "our DFT code", "energy_above_hull_meV_per_atom": 0, "magnetic_order": "none"}, "notes_on_the_results": {"notes": ["Part of Ga 4p lies far down, among the s bands, which pull its lower mark down to −12.3 eV, and can pull its centre too, which comes out at −4.54 eV, so neither is given as a value."]}, "run_times": {"this_property": ["Our DFT code, r²SCAN+rVV10 single point with density of states (6 atoms, 245 k-points, 1,960-point k-mesh for the density of states): 38 s on 16 vCPUs (Intel Xeon)."]}}